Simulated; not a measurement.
{"formula": "Na2ZrGeTe4", "space_group": "P2/m", "property": "refractive index and optical absorption", "method": {"name": "r²SCAN+rVV10 by independent particles, moved to HSE06's gap, without excitons, local fields, phonons or spin–orbit coupling", "program": "dft", "known_error": "In our tests on 54 crystals with direct gaps over 1.2 eV, it missed the refractive index measured below the gap by 3% on average, while Abbe numbers were about a quarter too high, and absorption near the edge was often only half the measured."}, "notes": ["If p, d or f levels of Te form a band edge, spin–orbit coupling mixes them, which can brighten a weak or forbidden transition, though not one that parity forbids, and can shrink the spread between polarisations.", "Coordinates of k are in the reciprocal axes of the conventional cell."], "caution": "Some of these results are doubtful; see the notes after them.", "values": {"refractive_index_at_long_wavelengths": 3.59, "electronic_permittivity": 12.9, "refractive_index_at_589_nm": 2.6, "refractive_index_at_589_nm_by_polarisation": {"at 3° from a": 2.16, "along b": 3.05, "nearly perpendicular to the ab plane": 3.34}, "birefringence_at_long_wavelengths": 0.998, "birefringence_at_589_nm": 1.172, "abbe_number": null, "onset_of_direct_absorption_at_1_per_μm_eV": 1.15, "onset_above_band_gap_eV": 0.66, "onset_of_direct_absorption_at_10_per_μm_eV": 1.41, "direct_absorption_at_589_nm_per_μm": 35, "efficiency_of_an_ideal_solar_cell_0.5_μm_thick_by_direct_absorption_percent": 8.9}, "structure": {"cell": {"a": 7.421, "b": 4.219, "c": 7.689, "beta": 107.69}, "sites": [["Na", "1a", 0, 0, 0], ["Na", "1e", 0.5, 0.5, 0], ["Zr", "1f", 0, 0.5, 0.5], ["Ge", "1g", 0.5, 0, 0.5], ["Te", "2m", 0.2387, 0, 0.7203], ["Te", "2n", 0.2537, 0.5, 0.2786]], "relaxed_in": "r²SCAN+rVV10", "starting_structure": "a calculated one from the Alexandria database"}, "ground_state": {"method": "r²SCAN+rVV10", "program": "dft", "energy_above_hull_meV_per_atom": 21, "magnetic_order": "none"}, "notes_on_the_results": {"notes": ["Every transition is moved up by 0.30 eV, which makes the least direct gap 0.71 eV, as in HSE06. The band gap in HSE06 is 0.49 eV, and without phonons nothing is absorbed between the two.", "The transition across r²SCAN+rVV10's least direct gap, at the zone-boundary point k = (0.5, 0, −0.5), is weak: its Kane energy 2|p|²/m is 0.01 eV, as a mean over polarisations. The first transition at that point whose mean Kane energy is 1 eV or more lies 0.93 eV higher.", "Direct absorption that is under 1 per μm, but can still matter in a thick piece, begins at the least direct gap of 0.71 eV.", "Some polarisation reaches 1 per μm at 1.13 eV, and at 1.40 eV all of them do, a spread of 0.27 eV. The first polarisation lies along b and the last nearly perpendicular to the ab plane, 90° apart.", "Up to 8 eV, the mean ε₂, smoothed by 0.1 eV, has peaks of 20 at 1.8 eV and 17 at 4.3 eV.", "Light of 589 nm lies above the direct gap, so the index there is the real part of a complex one, which we haven't tested and which can change fast with the wavelength. The mean index doesn't rise from 656 nm to 486, where it is 3.46 and 2.62, so it has no Abbe number.", "Sunlight (AM1.5G) offers 66.8 mA/cm² above the band gap of 0.49 eV, of which a film 500 nm thick on a mirror, with no reflection at its front, absorbs 44.1 by direct transitions. With only the radiative loss of a perfect absorber with that gap, a film's efficiency would be 8.9%.", "Spin–orbit coupling, which is left out, narrows the least direct gap by 0.09 eV, and may move the onsets by as much.", "The onsets share the error of HSE06's gap. In our tests on 27 semiconductors to which it gave under 1 eV, HSE06 missed the measured gap by 0.2 eV on average.", "The remaining notes are on the crystal's structure and ground state.", "In r²SCAN+rVV10, a gap as narrow as this crystal's is often half the real one, or less."]}, "run_times": {"this_property": ["HSE06 single point with band energies, 2 runs (8 atoms, 72 k-points, bands at 5 k-points): 25 to 40 s each on 16 vCPUs (Intel Xeon).", "r²SCAN+rVV10 single point with independent-particle optics (8 atoms, 144 k-points, 72-point k-mesh for the optics, 101 bands, k·p interpolation between the k-points): 89 s on 4 vCPUs (Intel Xeon).", "r²SCAN+rVV10 single point with independent-particle optics (8 atoms, 144 k-points, 1 k-point for the optics, 16 empty bands): 49 s on 4 vCPUs (Intel Xeon).", "Together these used 27 vCPU-minutes."]}}